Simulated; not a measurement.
{"formula": "Ag2MgFeF7", "space_group": "Imma", "property": "refractive index and optical absorption", "method": {"name": "r²SCAN+U by independent particles, moved to HSE06's gap, without excitons, local fields, phonons or spin–orbit coupling", "program": "dft", "known_error": "We have no test on magnets, and in our tests on 54 other crystals with direct gaps over 1.2 eV, it missed the refractive index measured below the gap by 3% on average."}, "notes": ["In a magnet one shift for all transitions is crude, and those within an ion's own shell, which colour many such crystals, are missing.", "The onsets share the error of HSE06's gap. In our tests on 44 magnetic insulators of 3d metals, HSE06 missed the measured gap, mostly an edge of absorption, by 0.7 eV on average, and was usually too wide.", "Coordinates of k are in the reciprocal axes of the conventional cell.", "The remaining notes are on the crystal's structure and ground state.", "In our tests on five chlorides and bromides, the gap in r²SCAN with a U was up to 1.5 eV too narrow. We have tested no fluoride, whose gap may be several eV too narrow.", "r²SCAN+U can choose the wrong magnetic order, or give one to a crystal that really has none."], "values": {"refractive_index_at_long_wavelengths": 1.6, "electronic_permittivity": 2.56, "refractive_index_at_589_nm": 1.63, "refractive_index_at_589_nm_by_polarisation": {"along a": 1.63, "along b": 1.61, "along c": 1.64}, "birefringence_at_long_wavelengths": 0.02, "birefringence_at_589_nm": 0.032, "abbe_number": 25, "onset_of_direct_absorption_at_1_per_μm_eV": 3.55, "onset_above_band_gap_eV": 0.04, "onset_of_direct_absorption_at_10_per_μm_eV": 3.56, "direct_absorption_at_589_nm_per_μm": 0, "efficiency_of_an_ideal_solar_cell_0.5_μm_thick_by_direct_absorption_percent": 1.0}, "structure": {"cell": {"a": 7.309, "b": 10.3, "c": 7.69}, "sites": [["Ag", "4a", 0, 0, 0], ["Ag", "4c", 0.25, 0.25, 0.25], ["Mg", "4d", 0.25, 0.25, 0.75], ["Fe", "4b", 0, 0, 0.5], ["F", "4e", 0, 0.25, 0.8387], ["F", "8h", 0, 0.0943, 0.2784], ["F", "16j", 0.1928, 0.1155, 0.5734]], "relaxed_in": "r²SCAN+U (U = 2.5 eV on Fe)", "starting_structure": "a guess, made by putting other elements into another crystal's structure, and relaxing or resizing it with learned potentials"}, "ground_state": {"method": "r²SCAN+U", "program": "dft", "energy_above_hull_meV_per_atom": 2, "magnetic_order": "antiferromagnetic"}, "notes_on_the_results": {"notes": ["Every transition is moved up by 1.47 eV, which makes the least direct gap 3.55 eV, as in HSE06. The band gap in HSE06 is 3.51 eV, and without phonons nothing is absorbed between the two.", "The transition across r²SCAN+U's least direct gap, at the zone-boundary point k = (0.5, 0, 0.5), is weak: its Kane energy 2|p|²/m is 0.05 eV, as a mean over polarisations (0.00 along a, 0.01 along b and 0.14 along c). No transition at that point up to 3.0 eV higher has a mean Kane energy of 1 eV. But absorption is strong just above that gap, so the transition across the least direct gap doesn't describe the edge.", "Up to 11 eV, the mean ε₂, smoothed by 0.1 eV, has 5 peaks, of which the lowest in energy and the most prominent are 0.84 at 3.6 eV, 0.55 at 4.5 eV, 1.6 at 7.5 eV and 2.1 at 9.7 eV."]}, "run_times": {"this_property": ["HSE06 single point with band energies (22 atoms, 3×3×3 k-mesh, bands at 7 k-points, spin-polarised): 64 s on 16 vCPUs (AMD EPYC).", "r²SCAN+U single point with independent-particle optics (22 atoms, 5×5×5 k-mesh, 187 bands, k·p interpolation between the k-points, spin-polarised): 64 s on 16 vCPUs (AMD EPYC).", "r²SCAN+U single point with independent-particle optics (22 atoms, 5×5×5 k-mesh, 1 k-point for the optics, 41 empty bands, spin-polarised): 44 s on 16 vCPUs (AMD EPYC).", "Together these used 46 vCPU-minutes."]}}